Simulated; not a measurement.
{"formula": "CaLa2SnN", "space_group": "P4/mmm", "property": "optical response and colour of a metal", "method": {"name": "r²SCAN+rVV10", "program": "dft", "known_error": "In our tests on 21 metals, its reflectance near 633 nm missed the measured one by 4 percentage points in the median, but by 19 to 28 in copper, TiN and AuAl₂, and in an earlier test by 38 in VN."}, "notes": ["The spectrum is that of independent particles, without local fields or spin–orbit coupling. The free electrons' damping isn't calculated, but taken as 0.1 eV. The transitions between bands are smeared by 0.1 eV, and their lifetimes, which would smooth peaks and dips, are left out.", "A reflectance is a flat surface's at normal incidence, and the colour is that of its mirror reflection in daylight. They and ε are means over polarisations. The film is free-standing and has that mean ε, and the sunlight is AM1.5G. The sphere is far smaller than the wavelength, and a value for a range is a mean over photon energy.", "r²SCAN+rVV10 misplaces the f levels of La, so the transitions from or to them are unreliable.", "The lowest plasmon is taken as the first energy at which ε₁ rises through zero with an ε₂ under 2, or under 5 if that zero is sharp. The strongest peak of energy loss can lie far higher."], "values": {"unscreened_plasma_energy_of_free_electrons_eV": 3.25, "polarisation_of_plasmon_and_onset": "none, as they are those of the mean ε", "lowest_plasmon_eV": 6.93, "interband_onset_eV": null, "reflectance_percent": {"450 nm": 43, "550 nm": 38, "633 nm": 37, "650 nm": 36}, "permittivity_at_633_nm": {"ε1": 8.4, "ε2": 10}, "interband_ε2": {"0.5 eV": 16, "0.75 eV": 12, "1 eV": 10, "1.25 eV": 7.5, "1.5 eV": 7.3, "2 eV": 10, "3 eV": 12, "5 eV": 8.1}, "colour_CIELAB": {"L*": 68, "a*": 1, "b*": -5, "C*": 5}, "sunlight_absorbed_by_an_opaque_piece_percent": 59, "daylight_through_a_10_nm_film_percent": 36, "width_of_hyperbolic_range_eV": 0.0, "absorption_of_a_small_sphere_in_water_um2_per_um3": {"400 to 700 nm": 13, "700 to 1350 nm": 8.7}, "mean_interband_ε2_from_800_to_2500_nm": 9.9}, "structure": {"cell": {"a": 5.077, "c": 4.921}, "sites": [["Ca", "1a", 0, 0, 0], ["La", "2e", 0, 0.5, 0.5], ["Sn", "1c", 0.5, 0.5, 0], ["N", "1b", 0, 0, 0.5]], "relaxed_in": "r²SCAN+rVV10", "starting_structure": "a calculated one from the Alexandria database"}, "ground_state": {"method": "r²SCAN+rVV10", "program": "dft", "energy_above_hull_meV_per_atom": 11, "magnetic_order": "none"}, "notes_on_the_results": {"notes": ["The free electrons' plasma energy is 3.25 eV (3.3 across c and 3.2 along c). The mean ε₁ first rises through zero at 1.08 eV, but with an ε₂ of 9.2 that is too damped to count as a plasmon. The lowest zero that is sharp, or has little loss, is the plasmon at 6.93 eV. By axis, the lowest plasmons are: 6.92 eV (a zero at 1.07 eV is too damped) across c and 7.02 eV (a zero at 1.11 eV is too damped) along c.", "Up to 8 eV, the mean ε₂ of the transitions between bands has local peaks of 14 at 2.8 eV and 9.6 at 5.3 eV. It is already over 1 at 0.3 eV, the lowest energy that is looked at, so no onset is given. A clear window, in which it stays under 1 just above the plasmon, is looked for only where the plasmon lies under 5 eV.", "At 633 nm, depending on the polarisation, it reflects 38% across c and 35% along c, a contrast of 2 points by the unrounded values.", "Between 0.5 and 5 eV, a small sphere of it in water absorbs with its most prominent peak at 1.09 eV, where its cross-section for each volume is 11 μm² per μm³ and ε is −0.41 + 9.3i for the polarisation that absorbs most. By 5 eV that cross-section has risen further, to 49. The sphere's plasmon needs ε₁ near −3.5 and a small ε₂.", "From 4.35 eV to 4.77 eV, ε₁ is negative for one polarisation and positive for another, and that is the widest of several such stretches. But to count as hyperbolic it has to be larger in size than ε₂ in both, and no such range is 0.05 eV wide. Within that stretch it comes nearest at 4.60 eV, where ε is 1.3 + 6.0i across c and −1.5 + 7.6i along c."]}, "run_times": {"this_property": ["r²SCAN+rVV10 single point with independent-particle optics (5 atoms, 432 k-points, 65 empty bands): 11 min on 4 vCPUs (AMD EPYC)."]}}